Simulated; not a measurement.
{"formula": "Mn2(SO4)3", "space_group": "C2/c", "property": "magnetic ground state among collinear orders", "method": {"name": "r²SCAN+U (U = 1.7 eV on Mn)", "program": "dft", "known_error": "On oxides and halides with a U in our tests, it told rightly whether a magnet has a net moment or is an antiferromagnet in 158 of 184, missed measured ordered moments by 0.3 μB on average, and gave an order to 10 of 11 that really have none. Its competing phases and elements may have used any of our builds. Put on one zero, their energies agreed within 0.13 meV per atom in nine of ten, but about one magnetic run in fifty ended in another state."}, "notes": ["The moments are spins alone, and a site's is that within a sphere whose radius is about 0.4 of its atom's shortest bond.", "A label such as O2 counts that element's sites, in the structure's order.", "In our tests on oxides, the gap in r²SCAN with a U missed measured ones by 0.5 eV on average, and was about as often too wide as too narrow."], "caution": "Some of these results are doubtful; see the notes after them.", "values": {"magnetic_order": "ferromagnetic", "kind_of_order_is_decided_in_this_method": true, "net_moment_μB_per_formula_unit": 8.0, "magnetisation_T": 0.44, "site_moments_μB": {"Mn": 3.39, "O2": 0.03}, "list_of_orders": [{"order": "parallel spins", "energy_meV_per_magnetic_atom": 0}, {"order": "spins opposed in none of the Mn–Mn pairs at 3.85 Å, all at 4.53 Å and all at 5.02 Å", "energy_meV_per_magnetic_atom": 3.0}, {"order": "spins opposed in all of the Mn–Mn pairs at 3.85 Å, all at 4.53 Å and none at 5.02 Å", "energy_meV_per_magnetic_atom": 3.0}, {"order": "spins opposed in all of the Mn–Mn pairs at 3.85 Å, all at 4.53 Å and all at 5.02 Å", "energy_meV_per_magnetic_atom": 3.7}]}, "structure": {"cell": {"a": 13.096, "b": 8.309, "c": 9.036, "beta": 120.29}, "sites": [["Mn", "8f", 0.1183, 0.2501, 0.0384], ["S", "4e", 0, 0.0288, 0.25], ["S", "8f", 0.1454, 0.3934, 0.6616], ["O", "8f", 0.0201, 0.3671, 0.6191], ["O", "8f", 0.0571, 0.1247, 0.1779], ["O", "8f", 0.0937, 0.0747, 0.8851], ["O", "8f", 0.1688, 0.4291, 0.1916], ["O", "8f", 0.1712, 0.328, 0.5391], ["O", "8f", 0.2175, 0.3245, 0.8399]], "relaxed_in": "r²SCAN+U (U = 1.7 eV on Mn)", "starting_structure": "a calculated one from the Materials Project"}, "ground_state": {"method": "r²SCAN+U", "program": "dft", "energy_above_hull_meV_per_atom": 42}, "notes_on_the_results": {"notes": ["By their coarse meshes of k-points, the list's energies can be several meV off.", "The crystal lies 42 meV per atom above another structure of this formula, one from the Materials Project in space group P2_1/c.", "This is the lowest state found from 11 collinear starts. The list's distances and energies, per Mn, are from rougher runs with fewer k-points, on the structure relaxed from parallel spins. With the full k-points, and relaxed only where that promised a gain, the best other state lies 3.0 meV per Mn higher. The gap depends on the magnetic order: on the k-points of the final runs in r²SCAN+U, an order with opposed spins at +3.0 meV per Mn has a gap about 0.4 eV wider than the given order's. The list leaves out further states, from +4.3 up.", "The electrons with a U may settle in several states, and this is the lowest that a search found in this cell."]}}